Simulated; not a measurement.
{"formula": "Ti4O7", "space_group": "P1", "property": "band gap", "method": {"name": "HSE06, without phonons or spin–orbit coupling", "program": "dft", "known_error": "In our tests on seven magnetic oxides of Ti or V, HSE06's gap was 0.9 to 2.2 eV wider than the measured one."}, "notes": ["Whether the gap is direct is judged in the zone of the magnetic cell, which is twice as large as the crystal's primitive cell and folds its bands.", "HSE06 can hold up moments and open a false gap in a compound that is really a metal, as many with one d electron or a mixed valence are.", "The remaining notes are on the crystal's structure and ground state.", "r²SCAN+U can choose the wrong magnetic order, or give one to a crystal that really has none.", "A U can give moments to a compound with one d electron that really has none, as it does the metal SrVO₃, and VO₂, whose ions really pair.", "With a U, an order of the d orbitals can distort a crystal far more than it really does."], "caution": "The crystal's structure or ground state is in some doubt; see the notes after the results.", "values": {"band_gap_eV": 1.23, "gap_type": "indirect, but nearly direct", "least_direct_gap_eV": 1.25, "sizes_of_the_largest_moments_within_atomic_spheres_μB": {"Ti": 0.63}}, "measured": ["Measured on Ti4O7 (phase not stated): optical gap 0.25 eV (low-temperature phase, absorption onset near 5 um, optical absorption onset).", "Measured on Ti4O7 (phase not stated): optical gap 0.25 eV (low-temperature phase, approximate, optical absorption onset)."], "structure": {"cell": {"a": 5.651, "b": 6.948, "c": 7.138, "alpha": 63.92, "beta": 71.25, "gamma": 75.47}, "sites": [["Ti", "1a", 0, 0, 0], ["Ti", "1a", 0.0019, 0.9982, 0.5052], ["Ti", "1a", 0.4323, 0.7323, 0.3201], ["Ti", "1a", 0.4498, 0.7482, 0.8139], ["Ti", "1a", 0.5157, 0.2787, 0.6556], ["Ti", "1a", 0.5365, 0.2651, 0.1543], ["Ti", "1a", 0.8978, 0.4734, 0.6713], ["Ti", "1a", 0.9143, 0.467, 0.1715], ["O", "1a", 0.0903, 0.701, 0.4903], ["O", "1a", 0.1259, 0.8873, 0.7602], ["O", "1a", 0.176, 0.2583, 0.7915], ["O", "1a", 0.2561, 0.4642, 0.0498], ["O", "1a", 0.3323, 0.8284, 0.0657], ["O", "1a", 0.3738, 0.0242, 0.3201], ["O", "1a", 0.5115, 0.4273, 0.3369], ["O", "1a", 0.5412, 0.5962, 0.6147], ["O", "1a", 0.6303, 0.9782, 0.6531], ["O", "1a", 0.6876, 0.2038, 0.8976], ["O", "1a", 0.7431, 0.5399, 0.9384], ["O", "1a", 0.802, 0.7434, 0.1792], ["O", "1a", 0.8828, 0.1532, 0.2176], ["O", "1a", 0.9146, 0.3208, 0.4752]], "relaxed_in": "r²SCAN+U (U = 1.4 eV on Ti)", "starting_structure": "a measured one from the Crystallography Open Database"}, "ground_state": {"method": "r²SCAN+U", "program": "dft", "energy_above_hull_meV_per_atom": 0, "band_gap_eV": 0.64, "magnetic_order": "antiferromagnetic"}, "notes_on_the_results": {"notes": ["The remaining notes are on the crystal's structure and ground state.", "The crystal's relaxation began in space group P-1 with 22 atoms in the primitive cell, and didn't keep that symmetry.", "Learned potentials relaxed some other structures of this formula and put them higher, and DFT didn't calculate them, so one may still be lower."]}, "run_times": {"this_property": ["HSE06 single point with band energies (44 atoms, 18 k-points, bands at 4 k-points, spin-polarised): 17 min on 32 vCPUs (Intel Xeon)."]}}